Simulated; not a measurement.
{"formula": "Zn3V2O8", "space_group": "C2/c", "property": "electronic permittivity and Born charges", "method": {"name": "HSE06 perturbation theory, with the ions held, on the structure from r²SCAN", "program": "dft", "known_error": "In our tests of HSE06 on 19 crystals without moments, the electronic permittivity was typically 2% from the measured one, and at worst 35% too low."}, "notes": ["The indices and the reflectance, at normal incidence, hold well below the gap and above the vibrations, and the polarisability is by Clausius and Mossotti's relation. A single permittivity is a mean over directions, and the single index and the reflectance follow from the mean electronic permittivity. The principal indices are listed lowest first, and the birefringence is their spread.", "Tensors have x along a and y in the plane of a and b, and a Born tensor is that of the atom at its site's listed position, with a row for each direction of the field. An element's sites are numbered in the structure's order.", "The structure's stability wasn't tested in HSE06.", "The remaining notes are on the crystal's structure and ground state.", "In our tests on thirteen oxides of pentavalent V, the gap in r²SCAN was from 13% narrower than the measured one to 30% wider, and more often wider."], "caution": "The crystal's structure or ground state is in some doubt; see the notes after the results.", "structure": {"cell": {"a": 9.795, "b": 6.858, "c": 10.111, "beta": 110.41}, "sites": [["Zn", "4e", 0, 0.2158, 0.25], ["Zn", "8f", 0.1394, 0.4203, 0.9723], ["V", "8f", 0.1678, 0.1642, 0.6861], ["O", "8f", 0.0716, 0.0396, 0.1409], ["O", "8f", 0.0716, 0.3624, 0.5939], ["O", "8f", 0.2056, 0.1959, 0.8647], ["O", "8f", 0.1719, 0.3669, 0.3525]], "relaxed_in": "r²SCAN", "starting_structure": "a guess, made by putting other elements into another crystal's structure, and relaxing or resizing it with learned potentials"}, "values": {"electronic_permittivity": 3.79, "refractive_index": 1.95, "principal_refractive_indices": [1.939, 1.945, 1.956], "birefringence": 0.018, "reflectance_below_the_gap": 0.103, "electronic_polarisability_Å3_per_formula_unit": 18.3, "electronic_permittivity_tensor": [[3.78, 0, 0], [0, 3.83, 0], [0, 0, 3.76]], "born_charges_e": [{"site": "Zn1", "mean": 2.37, "tensor": [[2.95, 0, 0.24], [0, 2.61, 0], [0.15, 0, 1.53]]}, {"site": "Zn2", "mean": 2.64, "tensor": [[2.36, 0.21, -0.19], [0.1, 2.6, 0.08], [0.04, 0.24, 2.95]]}, {"site": "V", "mean": 3.9, "tensor": [[3.85, -0.05, 0.03], [0.11, 3.94, 0.04], [-0.2, -0.35, 3.92]]}, {"site": "O1", "mean": -1.63, "tensor": [[-1.5, 1.11, -0.12], [1.06, -2.59, 0.31], [-0.11, 0.23, -0.81]]}, {"site": "O2", "mean": -2.09, "tensor": [[-1.71, 0.67, -0.5], [0.7, -2.67, 1.16], [-0.57, 1.36, -1.9]]}, {"site": "O3", "mean": -1.98, "tensor": [[-1.01, 0.19, 0.23], [0.2, -1.16, -0.24], [0.25, -0.37, -3.76]]}, {"site": "O4", "mean": -2.02, "tensor": [[-3.47, 0.27, 0.42], [0.07, -1.42, -0.42], [0.51, -0.29, -1.16]]}]}, "ground_state": {"method": "r²SCAN", "program": "dft", "energy_above_hull_meV_per_atom": 3, "magnetic_order": "none"}, "notes_on_the_results": {"notes": ["The remaining notes are on the crystal's structure and ground state.", "The crystal's relaxation moved far from the starting structure."]}, "run_times": {"this_property": ["HSE06 single point (26 atoms, 9 k-points): 14 s on 16 vCPUs (Intel Xeon).", "HSE06 DFPT permittivity and Born charges with their ground state (26 atoms, 9 k-points, further k-points of its own for the field's response): 50 s on 16 vCPUs (AMD EPYC).", "Together these used 17 vCPU-minutes."]}}